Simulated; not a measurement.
{"formula": "Ti2FeNiSb2", "space_group": "R3m", "property": "infrared spectrum", "method": {"name": "r²SCAN, from the harmonic vibrations at Γ and the Born charges", "program": "dft", "known_error": "In our tests of r²SCAN on 200 measured infrared and Raman lines of 41 crystals, half of the frequencies were within 1.6% and nine in ten within 7%, soft ones worst, but no intensity was compared with a measurement."}, "notes": ["By symmetry, the optical modes are 5A1 + 5E, seen in both Raman and infrared spectra.", "Only a few kinds of bond are examined in naming a mode's motion, so it may also stretch others.", "The lines are at their harmonic, transverse frequencies. Stability away from Γ wasn't calculated. Intensities are areas, averaged over directions and for a mole of the formula as it's written. A relative one has the largest as 100. Brackets give the direction of the field that is absorbed. Only the main shares of the kinetic energy are given.", "The values leave out spin–orbit coupling."], "caution": "The crystal's structure or ground state is in some doubt; see the notes after the results.", "structure": {"cell": {"a": 4.176, "c": 20.228}, "sites": [["Ti", "3a", 0, 0, 0], ["Ti", "3a", 0, 0, 0.4927], ["Fe", "3a", 0, 0, 0.1182], ["Ni", "3a", 0, 0, 0.6221], ["Sb", "3a", 0, 0, 0.2447], ["Sb", "3a", 0, 0, 0.7483]], "relaxed_in": "r²SCAN", "starting_structure": "a calculated one from the Materials Project"}, "values": {"infrared_active_lines": 10, "strongest_line_cm-1": 271, "its_intensity_km_per_mol": 2834, "total_intensity_km_per_mol": 4689, "highest_polar_longitudinal_frequency_cm-1": 338, "lines": [{"frequency_cm-1": 125, "symmetry": "E (⊥ c)", "relative_intensity": 0, "raman_active": true, "kinetic_energy": "Sb 69%, Ni 15%"}, {"frequency_cm-1": 180, "symmetry": "A1 (∥ c)", "relative_intensity": 0, "raman_active": true, "kinetic_energy": "Sb 98%"}, {"frequency_cm-1": 205, "symmetry": "E (⊥ c)", "relative_intensity": 5, "raman_active": true, "kinetic_energy": "Ti 47%, Ni 28%, Sb 25%", "motion": "stretches Ni–Sb"}, {"frequency_cm-1": 228, "symmetry": "A1 (∥ c)", "relative_intensity": 5, "raman_active": true, "kinetic_energy": "Sb 46%, Ti 27%, Ni 17%", "motion": "stretches Ni–Sb"}, {"frequency_cm-1": 237, "symmetry": "E (⊥ c)", "relative_intensity": 1, "raman_active": true, "kinetic_energy": "Ti 64%, Sb 24%"}, {"frequency_cm-1": 238, "symmetry": "A1 (∥ c)", "relative_intensity": 5, "raman_active": true, "kinetic_energy": "Ni 63%, Ti 29%", "motion": "stretches Ni–Sb"}, {"frequency_cm-1": 251, "symmetry": "E (⊥ c)", "relative_intensity": 6, "raman_active": true, "kinetic_energy": "Ti 50%, Ni 28%, Sb 17%"}, {"frequency_cm-1": 266, "symmetry": "A1 (∥ c)", "relative_intensity": 23, "raman_active": true, "kinetic_energy": "Ti 78%, Fe 17%"}, {"frequency_cm-1": 271, "symmetry": "E (⊥ c)", "relative_intensity": 100, "raman_active": true, "kinetic_energy": "Fe 70%", "motion": "stretches Fe–Sb"}, {"frequency_cm-1": 295, "symmetry": "A1 (∥ c)", "relative_intensity": 19, "raman_active": true, "kinetic_energy": "Fe 52%, Ti 44%", "motion": "stretches Fe–Sb"}]}, "ground_state": {"method": "r²SCAN", "program": "dft", "energy_above_hull_meV_per_atom": 0, "magnetic_order": "none"}, "notes_on_the_results": {"notes": ["The Born charges, as means over directions and each element's atoms, are 3.15 for Ti, −6.93 for Fe, −3.70 for Ni and 2.16 for Sb. A line's dipole needn't follow from the mean Born charges, since their principal values run from 2.57 to 3.85 for Ti and from 1.42 to 2.80 for Sb.", "The remaining notes are on the crystal's structure and ground state.", "Without spin–orbit coupling, a narrow gap in r²SCAN of a compound of Sb, Te, Hg or Tl can be too wide as well as too narrow."]}, "run_times": {"this_property": ["r²SCAN DFPT Γ-point phonons, permittivity and Born charges with their ground state (6 atoms, 256 k-points, further k-points of its own for the field's response): 19 s on 16 vCPUs (AMD EPYC)."]}}